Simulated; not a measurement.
{"formula": "C5H9EuN2O8", "space_group": "C222_1", "property": "magnetic ground state among collinear orders", "method": {"name": "r²SCAN+rVV10", "program": "dft", "known_error": "On compounds whose moments are Eu's in our tests, it told rightly whether a magnet has a net moment or is an antiferromagnet in 40 of 65, gave a net moment to 25 of the 51 antiferromagnets, and gave moments to all 6 that have no magnetic order."}, "notes": ["The moments are spins alone, and a site's is that within a sphere whose radius is about 0.4 of its atom's shortest bond.", "r²SCAN puts Eu's filled 4f levels too high, which narrows the gap of a compound of divalent Eu or closes it, and its volume can be 5% too small. It also binds trivalent Eu too weakly, by about 0.6 eV for each Eu atom beyond its usual error, in our test against measurement.", "Beside the open 4f shell of trivalent Ce, Eu or Yb, the gap in r²SCAN+rVV10 usually opens at the 4f levels, and was 4 to 8 times too narrow in our tests on five oxides."], "caution": "Some of these results are doubtful; see the notes after them.", "structure": {"cell": {"a": 6.692, "b": 18.586, "c": 8.54}, "sites": [["N", "8c", 0.1391, 0.0591, 0.3315], ["H", "4a", 0.2608, 0, 0], ["H", "4b", 0, 0.1502, 0.25], ["H", "4b", 0, 0.8111, 0.25], ["H", "8c", 0.1578, 0.0047, 0.3268], ["H", "8c", 0.2042, 0.214, 0.0471], ["H", "8c", 0.2345, 0.09, 0.3963], ["Eu", "4b", 0, 0.3564, 0.25], ["C", "4a", 0.426, 0, 0], ["C", "4b", 0, 0.0916, 0.25], ["C", "4b", 0, 0.8705, 0.25], ["C", "8c", 0.2348, 0.26, 0.9682], ["O", "8c", 0.0158, 0.4522, 0.0753], ["O", "8c", 0.1613, 0.0979, 0.7806], ["O", "8c", 0.1772, 0.321, 0.0116], ["O", "8c", 0.1749, 0.2521, 0.3422]], "relaxed_in": "r²SCAN+rVV10", "starting_structure": "a measured one from the Crystallography Open Database"}, "values": {"magnetic_order": "ferromagnetic", "kind_of_order_is_decided_in_this_method": false, "net_moment_μB_per_formula_unit": 6.0, "magnetisation_T": 0.26, "site_moments_μB": {"Eu": 5.96}, "list_of_orders": [{"order": "parallel spins", "energy_meV_per_magnetic_atom": 0}, {"order": "spins opposed in none of the Eu–Eu pairs at 6.69 Å, none at 6.71 Å and all at 6.84 Å", "energy_meV_per_magnetic_atom": 0.3}, {"order": "spins opposed in none of the Eu–Eu pairs at 6.69 Å, all at 6.71 Å and none at 6.84 Å", "energy_meV_per_magnetic_atom": 0.4}, {"order": "spins opposed in all of the Eu–Eu pairs at 6.69 Å, half at 6.71 Å and none at 6.84 Å", "energy_meV_per_magnetic_atom": 0.4}]}, "ground_state": {"method": "r²SCAN+rVV10", "program": "dft", "energy_above_hull_meV_per_atom": 131}, "notes_on_the_results": {"notes": ["By their coarse meshes of k-points, the list's energies can be several meV off.", "The lowest orders that were compared lie within 1 meV per magnetic atom of each other, so in this method the crystal would order only below about 10 K, if at all, unless other pairs of spins couple more strongly.", "Its Eu has a moment of about 6 μB, which marks it as trivalent, or nearly so. The real trivalent ion has no moment in its ground state, since its orbital moment, which is left out here, cancels its spin. r²SCAN+rVV10 also puts its one empty majority-spin 4f level at or just above the Fermi level, which closes any real gap or makes it far too narrow.", "The magnetic order is undecided, since the lowest states are too close to rank with confidence. One of them has opposed spins and no net moment, and the values are for another.", "This is the lowest state found from 15 collinear starts. The list's distances and energies, per Eu, are from rougher runs with fewer k-points, on one structure close to the final one. With the two compared states relaxed and with the full k-points, the best other state lies 0.3 meV per Eu higher. In the rougher runs, an opposed order at +0.8 meV per Eu has a gap in r²SCAN+rVV10 that is 0.06 eV wider than parallel spins'. The list leaves out further states, from +0.6 up."]}}